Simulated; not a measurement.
{"property": "capture of carriers at a defect's level", "host": "wurtzite AlN", "formula": "AlN", "space_group": "P6_3mc", "defect": "Mg on a site of Al next to Zn on a site of Al", "symbol": "Mg_Al–Zn_Al", "level": "(+1/0)", "series": ["Capture at the levels of Mg_Al–Zn_Al in wurtzite AlN", "Capture at the (+1/0) level of Mg_Al in wurtzite AlN, alone and with a neighbouring defect", "Capture at the (+1/0) level of Zn_Al in wurtzite AlN, alone and with a neighbouring defect"], "method": "Every value is calculated by DFT, and not measured, in our plane-wave PAW DFT code. Each is under its method's name: the screened hybrid HSE06; DD-r²SCAN, which is r²SCAN with a share of 1/ε∞ = 0.236 of unscreened exact exchange; the middle-range hybrid HISS; or plain r²SCAN, whose gap is too narrow. The cell has 160 sites, on r²SCAN's lattice, with one mean-value k-point and smooth cutoffs centred on 480 eV (HSE06 and HISS) and 510 eV (DD-r²SCAN and r²SCAN). Each charge's start came from a search of many sites, shapes and spins in r²SCAN and HSE06, on an earlier build. HSE06 relaxed those starts. To find two states that a downhill path joins, one charge's structure is then given the other charge and relaxed. Each method relaxed both states at those spins, and followed each along the line through the minima, with closed shells kept unpolarised. Lower electronic states were searched for at both minima's structures, and not at the other points. The points take a looser SCF tolerance than the default, which moved a test's energy by under 0.2 meV. Where the carrier leaves its orbital on the defect, the difference of the two curves is extended as a straight line. Levels have Kumagai and Oba's correction (Phys. Rev. B 89, 195205), and count from that method's own band edges. The ions beyond the cell are added, as a second vibration that a point charge displaces, to the relaxation energies, Huang–Rhys factors, light, barriers and cross-sections. Cross-sections follow Alkauskas, Yan and Van de Walle (Phys. Rev. B 90, 075202), on each method's anharmonic curves. All take HSE06's electron–phonon coupling with the bands within 26 meV of the edge, uncorrected for the cell's charge, and a point charge's Sommerfeld factor at HSE06's harmonic mean mass. That analysis is by our own code. There is no spin–orbit coupling, dispersion term, vibrational entropy or narrowing of the gap by vibrations.", "lab_check": {"result": "This kind missed most of the marks that were set before it was compared with measurements. Only its levels passed. The figures are HSE06's, mostly for Si, Ge and GaN, and no gate oxide or silicon nitride was checked.", "levels": "Passed in HSE06 and DD-r²SCAN, and missed in the other two. 55 of 57 were found, and missed by 0.13 eV on average (10% of the gap), and by up to 0.67. DD-r²SCAN's missed by 0.13, HISS's by 0.18 and r²SCAN's by 0.28. Differences within a host missed by 0.14 eV, which is 90% of their mean size, though those over 0.2 eV had the right sign in 93% of pairs. The only three in oxides (Ga₂O₃ and ZnO) were all about 0.4 eV too shallow (34 to 71% of their depth). HSE06's gaps of GaN and AlN are 8% too narrow, and the other hybrids' 5 to 16% too wide. Oxides' gaps may be further off.", "relaxation_energies": "Missed. 20 were too large by 0.17 eV on average (53% of the measured mean), as an offset and not a factor, and the other hybrids' were larger still. In GaN about 0.07 eV of that comes from how the measured ones are defined. Changes within a host were good to 28%, and those over 0.1 eV had the right sign in 96% of pairs. Ten phonon energies were 37% too low, largely as they leave out the ions beyond the cell.", "light": "Missed. All 16 energies were too low, by 0.45 eV on average (17%; DD-r²SCAN's missed by 12% and HISS's by 11%) and by up to 1.3 in ZnO, though changes over 0.2 eV within a host all had the right sign. Ten widths in GaN were within 11% on average, but their order was unreliable.", "cross_sections": "Missed badly. 30 of 44 got a value. The 16 that release under three times their relaxation energy were off by a median factor of 10, and by up to 10⁵. The other 14 were off by a median factor of about 6,000, and by up to 10¹⁰ or more, nearly all too low, as were all 7 at attractive centres.", "barriers": "Missed. The cross-sections' own had a value for only 11, which missed by 0.02 eV on average, or as much as their size. Of the 16 classical barriers on the curves, 8 were under 0.1 eV, and the rest were 0.12 to 2.3 eV. So a high barrier or a small cross-section here doesn't show that the real capture is slow."}, "known_error": "A random sample, of 69 levels of 25 defects, was repeated in HSE06 in a cell about twice as large, at one k-point. In gaps over 2 eV the levels moved by 0.3% of the gap on average, the relaxation energies by 1.5% of their mean and the barriers by 5% of theirs. In narrower gaps those were 1.3%, 7% and 27%, the last mostly in a few cases. Cross-sections typically moved under twofold, but at worst by over 10⁵ (in Ge). By the later, fuller set of those repeats, about one in nine distances between the minima, and one in seven Huang–Rhys factors, moved by 10% or more. Searching 26 crossings in all coordinates changed their barriers by about 20% of their mean, and lowered 5 by over 0.1 eV. In a small cell, VASP's HSE06 repeated 172 sums of the two relaxation energies to 0.3% of their mean in the wider gaps, and to 0.5% in the narrower. In one more it ended in another electronic state, and was 55% higher. A barrier that rests on an extended curve is rough. Searching 61 defects again, with three times the random moves, found a lower state at 7 of their 183 stable charges (4%).", "definitions": "Q is the mass-weighted distance along the straight line from the higher charge's minimum (x = 0) to the lower's (x = 1). A charge's relaxation energy is its energy at the other's structure above its own minimum. Its phonon energy is from the cell's curvature along Q about that minimum, and its Huang–Rhys factor counts the phonons in its relaxation. A barrier on the curves is the least classical energy at which the two states meet, with the carrier at its band's edge. Tunnelling or a crossing off the line can make a real activation energy far lower, and a repulsive centre's field adds to it. Marcus's is (released − λ)²/4λ, for the mean relaxation energy λ, where the two are within twofold. A capture is inverted if it releases more than the final charge's relaxation energy. Light's energies are vertical ones, between the level and that band's edge. They're given where they lie in the gap and both charges keep the carrier on the defect, and don't show that it glows. A width is at half height, for a Gaussian. It takes one vibration along the line for all those in the cell, and so is narrower than they would give wherever soft and stiff ones both take part. A cross-section is for direct capture by many phonons alone, into one final structure, and is the coefficient over √(3kT/m), with the density-of-states mass. It leaves out capture through excited or hydrogen-like states, other vibrations, Auger capture and light, so a real one can be far larger. The carrier is taken to be in its band, though many oxides trap holes by themselves. A host's atom between the sites, with an empty site beside it, has sometimes just swung aside by about 1 Å, with its bonds whole. A small v is a vacancy.", "notes_with_values_in_HSE06_unless_they_name_another_method": ["Some of these results are doubtful; see the notes after them."], "band_gap_eV": {"HSE06": 5.59, "DD-r²SCAN": 6.65, "HISS": 6.62, "r²SCAN": 4.91}, "level_above_valence_band_eV": {"HSE06": 0.18, "DD-r²SCAN": 0.61, "HISS": 0.46, "r²SCAN": -0.16}, "distance_between_the_minima_u½Å": {"HSE06": 1.45, "DD-r²SCAN": 1.67, "HISS": 1.9, "r²SCAN": 1.02}, "longest_move_of_an_atom_Å": {"HSE06": 0.13, "DD-r²SCAN": 0.16, "HISS": 0.19, "r²SCAN": 0.09}, "part_of_each_relaxation_energy_from_ions_beyond_the_cell_eV": 0.2, "states": [{"charge": 1, "net_spin_μB": 3, "structure_in_HSE06": "One Mg lies on a 4-fold site of Al, with 4 N at 1.98 to 2.26 Å. One Zn lies on a 4-fold site of Al, with 4 N at 1.92 to 2.09 Å. Those two atoms are 2.92 Å apart.", "relaxation_energy_eV": {"HSE06": 0.48, "DD-r²SCAN": 0.59, "HISS": 0.69, "r²SCAN": 0.28}, "phonon_energy_meV": {"HSE06": 36, "DD-r²SCAN": 35, "HISS": 34, "r²SCAN": 32}, "Huang_Rhys_factor": {"HSE06": 9.6, "DD-r²SCAN": 13.0, "HISS": 16.0, "r²SCAN": 4.3}}, {"charge": 0, "net_spin_μB": 2, "structure_in_HSE06": "One Mg lies on a 4-fold site of Al, with 4 N at 1.97 to 2.32 Å. One Zn lies on a 4-fold site of Al, with 4 N at 1.97 to 2.18 Å. Those two atoms are 3.00 Å apart.", "relaxation_energy_eV": {"HSE06": 0.57, "DD-r²SCAN": 0.73, "HISS": 0.89, "r²SCAN": 0.29}, "phonon_energy_meV": {"HSE06": 41, "DD-r²SCAN": 44, "HISS": 45, "r²SCAN": 37}, "Huang_Rhys_factor": {"HSE06": 11.0, "DD-r²SCAN": 14.0, "HISS": 17.0, "r²SCAN": 4.3}}], "electron_capture": {"reaction": "Mg_Al–Zn_Al(+1) + e⁻ → Mg_Al–Zn_Al(0)", "centre": "attractive", "energy_released_eV": {"HSE06": 5.41, "DD-r²SCAN": 6.03, "HISS": 6.15, "r²SCAN": 5.07}, "barrier_rests_on_an_extended_curve_in": "HSE06, DD-r²SCAN, HISS and r²SCAN", "barrier_on_the_curves_eV": {"HSE06": "over 2.5", "DD-r²SCAN": "over 2.5", "HISS": "over 2.5", "r²SCAN": "over 2.5"}, "Marcus's_barrier_eV": {"HSE06": "over 2.5", "DD-r²SCAN": "over 2.5", "HISS": "over 2.5", "r²SCAN": "over 2.5"}, "emitted_light_eV": {"HSE06": 4.84, "DD-r²SCAN": 5.31, "HISS": 5.27, "r²SCAN": 4.78}, "its_width_at_0_K_eV": {"r²SCAN": 0.37}, "absorbed_light_that_frees_the_carrier_eV": {"DD-r²SCAN": 6.62}, "doubts_on_the_cross_section": "In HSE06 the capture releases over three times its relaxation energy, where one vibration gives far too little, and other routes usually take over. The coupling was taken at a minimum beyond the stretch over which the curves follow one orbital, so it may be another orbital's. An attractive centre often captures much faster through its hydrogen-like states.", "direct_multiphonon_cross_section_at_300_K_cm²": {"HSE06": "under 1e-24", "DD-r²SCAN": "under 1e-24", "HISS": "under 1e-24", "r²SCAN": "under 1e-24"}, "in_HSE06": {"coupling_eV_per_u½Å": 0.0059, "coupling_taken_at": "Mg_Al–Zn_Al(0)", "Sommerfeld_factor_at_300_K": 11.0}}, "hole_capture": {"reaction": "Mg_Al–Zn_Al(0) + h⁺ → Mg_Al–Zn_Al(+1)", "centre": "neutral", "energy_released_eV": {"HSE06": 0.18, "DD-r²SCAN": 0.61, "HISS": 0.46, "r²SCAN": -0.16}, "barrier_rests_on_an_extended_curve_in": "DD-r²SCAN and HISS", "barrier_on_the_curves_eV": {"HSE06": 0.06, "DD-r²SCAN": 0.0, "HISS": 0.03}, "Marcus's_barrier_eV": {"HSE06": 0.06, "DD-r²SCAN": 0.0, "HISS": 0.03, "r²SCAN": 0.18}, "absorbed_light_that_frees_the_carrier_eV": {"HSE06": 0.76, "DD-r²SCAN": 1.34, "HISS": 1.35, "r²SCAN": 0.13}, "doubts_on_the_cross_section": "The coupling was taken at a minimum beyond the stretch over which the curves follow one orbital, so it may be another orbital's.", "direct_multiphonon_cross_section_at_300_K_cm²": {"HSE06": 1.2e-16, "DD-r²SCAN": 9.7e-16, "HISS": 5.1e-16}, "its_range_among_the_hybrids_in_decades": 0.9, "in_HSE06": {"coupling_eV_per_u½Å": 0.01, "coupling_taken_at": "Mg_Al–Zn_Al(+1)", "Sommerfeld_factor_at_300_K": 1.0, "coefficient_at_300_K_cm³_per_s": 1.1e-09, "cross_section_cm²": {"150 K": 1.4e-16, "450 K": 1.1e-16}, "its_activation_energy_near_300_K_eV": -0.01}}, "agreement_between_methods": {"the_level_lies": {"in the gap's lower half": "HSE06, DD-r²SCAN and HISS", "outside the gap": "r²SCAN"}, "the_lower_barrier_on_the_curves_is": {"the hole's": "HSE06, DD-r²SCAN, HISS and r²SCAN"}, "the_electron's_capture_is": {"inverted": "HSE06, DD-r²SCAN, HISS and r²SCAN"}, "the_hole's_capture_is": {"not inverted": "HSE06, HISS and r²SCAN", "inverted": "DD-r²SCAN"}, "range_of_λ_among_the_hybrids_as_percent_of_its_mean": 39}, "atoms_in_HSE06": {"orbital_that_takes_the_carrier": "By Löwdin's projections at x = 0.5 and one k-point, which can make like atoms differ, it has 33% on N6 (mostly p), 24% on N4 (mostly p), 6% on Zn1 (mostly d) and 5% on N1 (mostly p), and 5% on the half of the atoms that is furthest from the defect.", "bonds_and_near_distances_that_change_most_Å_from_+1_to_0": ["N5–Zn1 2.006 → 2.177", "N6–Zn1 2.087 → 1.969", "Al3–N6 1.914 → 1.853", "N7–Mg1 2.255 → 2.315", "N1–Zn1 1.917 → 1.976", "Al1–N4 1.911 → 1.853"], "columns": "atom | place at x = 0, in Å from the defect's middle | move to x = 1, in Å | moments at x = 0 and 1, in μB | Bader charges likewise", "nearest_atoms": ["Mg1 | 0.73 0.45 1.18 | 0.01 0.01 -0.06 | 0.06 0.05 | 1.68 1.68", "Zn1 | -0.73 -0.45 -1.18 | -0.10 -0.02 -0.08 | 0.15 0.07 | 1.12 1.11", "N1 | 0.83 0.51 -1.73 | 0.00 -0.01 0.04 | 0.05 0.02 | -2.25 -2.30", "N2 | 2.39 -0.54 0.74 | 0.01 -0.01 0.00 | 0.06 0.04 | -2.42 -2.43", "N3 | 0.72 2.37 0.74 | 0.00 0.01 0.00 | 0.06 0.04 | -2.42 -2.43", "N4 | -0.86 -2.37 -1.75 | 0.03 -0.01 0.01 | 0.35 0.06 | -2.00 -2.26", "N5 | -1.00 -0.56 0.80 | 0.02 0.01 0.11 | 0.49 0.56 | -1.86 -1.82", "N6 | -2.50 0.49 -1.77 | 0.02 0.01 0.04 | 0.46 0.06 | -1.91 -2.26", "N7 | 0.72 0.43 3.44 | 0.01 0.00 0.00 | 0.58 0.60 | -1.92 -1.91", "Al1 | 0.76 -3.17 -1.12 | -0.02 -0.01 -0.02 | 0.02 0.00 | 2.48 2.48", "Al2 | -2.38 0.43 -3.69 | -0.01 0.01 0.07 | 0.02 0.01 | 2.48 2.48", "Al3 | -2.37 2.28 -1.12 | -0.02 -0.03 -0.02 | 0.02 0.00 | 2.48 2.48", "N8 | 3.86 0.45 -1.74 | 0.00 -0.01 0.00 | 0.01 0.00 | -2.47 -2.48", "N9 | -5.49 0.44 -1.74 | -0.01 0.00 0.00 | 0.03 0.00 | -2.46 -2.48"]}, "curves_in_HSE06": {"columns": "x | Q in u½Å | the cell's energy in eV above its own minimum, of Mg_Al–Zn_Al(+1) | of Mg_Al–Zn_Al(0). Brackets mark a point that the curve leaves out, as one charge's electrons are changing their state there or before it, and a dash one that wasn't obtained.", "points": ["-2.48 | -3.59 | 2.616 | –", "-1.88 | -2.72 | 1.422 | –", "-1.28 | -1.86 | 0.625 | –", "-0.66 | -0.96 | 0.155 | (0.591)", "0.00 | 0.00 | 0.000 | (0.374)", "0.25 | 0.36 | 0.020 | 0.229", "0.50 | 0.73 | 0.079 | 0.104", "0.75 | 1.09 | 0.171 | 0.027", "1.00 | 1.45 | (0.285) | 0.000", "1.58 | 2.29 | (0.527) | 0.149", "2.15 | 3.12 | – | 0.611", "2.72 | 3.95 | – | 1.409", "3.31 | 4.81 | – | 2.609"]}, "host_crystal": {"primitive_cell_Å": ["3.1071 0.0000 0.0000", "-1.5536 2.6908 0.0000", "0.0000 0.0000 4.9789"], "supercell_matrix": [[-4, 0, 0], [1, -2, 2], [2, 5, 0]], "nearest_image_Å": 12.4, "means_over_directions_in_r²SCAN": {"optical_permittivity": 4.24, "static_permittivity": 8.23, "mean_longitudinal_optical_phonon_meV": 113}, "masses_of_one_band_and_valley_in_HSE06": {"electron": {"density_of_states": 0.3, "harmonic_mean": 0.3}, "hole": {"density_of_states": 1.6, "harmonic_mean": 0.64}}}, "notes_on_the_results": {"notes_with_values_in_HSE06_unless_they_name_another_method": ["In the search for starts Mg_Al–Zn_Al(+1) had another spin within 0.1 eV, so its spin is undecided.", "In HSE06, DD-r²SCAN, HISS and r²SCAN the carrier changes its orbital on the defect between the minima. The curves keep to one orbital, so barriers beyond that change are less sure.", "In r²SCAN the level lies outside the gap, so one of the two charges would give up its carrier to a band.", "In r²SCAN the carrier moves to other atoms on the way to the conduction band, and the curves follow it. Its first orbital might give a lower barrier."]}, "run_times": ["HSE06 relaxation and search for lower electronic states in our DFT code, 3 runs (160 atoms): 23 to 46 s each on one H100.", "HSE06 in our DFT code: both charges' relaxations, the points of both curves, and the searches for lower electronic states (160 atoms): 167 s on one H100.", "HSE06 relaxation of the perfect supercell, and band edges in the primitive cell, in our DFT code (160 atoms): 16 s on one H200.", "HSE06 electron–phonon couplings with the band edges in our DFT code (160 atoms): 113 s on one H100.", "DD-r²SCAN in our DFT code: both charges' relaxations, the points of both curves, and the searches for lower electronic states (160 atoms): 251 s on one H100.", "DD-r²SCAN relaxation of the perfect supercell, and band edges in the primitive cell, in our DFT code (160 atoms): 17 s on one H200.", "HISS in our DFT code: both charges' relaxations, the points of both curves, and the searches for lower electronic states (160 atoms): 272 s on one H100.", "HISS relaxation of the perfect supercell, and band edges in the primitive cell, in our DFT code (160 atoms): 34 s on one H200.", "r²SCAN in our DFT code: both charges' relaxations, the points of both curves, and the searches for lower electronic states (160 atoms): 876 s on 32 vCPUs (AMD EPYC 9755).", "r²SCAN relaxation of the perfect supercell, and band edges in the primitive cell, in our DFT code (160 atoms): 12 s on one H200."]}